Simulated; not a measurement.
{"formula": "BaIrO3", "space_group": "Pm-3m", "property": "relaxed structure and ground state", "method": {"name": "r²SCAN", "program": "VASP 6.6.1", "in_general": "The crystal is relaxed with density functional theory in VASP, a plane-wave PAW code, using r²SCAN, a meta-GGA functional, with spin. DFT starts from a learned potential's guess (PET-MAD or PET-OMat) where that lies near the starting structure, and from the starting structure too where the guess goes far. A few collinear magnetic orders are tried wherever a moment survives, and the relaxation keeps the starting symmetry unless such an order lowers it. All this is at 0 K, for perfectly ordered crystals, without zero-point energy, spin–orbit coupling, a Hubbard U or long-range dispersion forces. VASP gives the energies, forces and stresses, and our own optimiser moves the atoms and the cell, with the stress corrected for the finite cutoff.", "caveats": ["The ground state's runs didn't search the filling of the open d or f shell, so a state of lower energy, perhaps with a gap, may have been missed."]}, "values": {"volume_Å3_per_atom": 13.06, "density_g_per_cm3": 9.6, "formation_energy_eV_per_atom": -1.716, "cohesive_energy_eV_per_atom": 5.22, "band_gap_eV": 0.0, "magnetic_order": "antiferromagnetic", "net_spin_moment_μB_per_formula_unit": 0.0, "largest_atomic_spin_moment_μB": 0.28}, "structure": {"cell": {"a": 4.027}, "sites": [["Ba", "1a", 0, 0, 0], ["Ir", "1b", 0.5, 0.5, 0.5], ["O", "3c", 0, 0.5, 0.5]], "relaxed_in": "r²SCAN", "starting_structure": "a calculated one from the Materials Project", "before_relaxation": {"space_group": "Pm-3m", "cell": {"a": 4.077}, "sites": [["Ba", "1a", 0, 0, 0], ["Ir", "1b", 0.5, 0.5, 0.5], ["O", "3c", 0, 0.5, 0.5]]}}, "notes_on_the_results": {"notes": ["Relaxed BaIrO₃: space group Pm-3m, 5 atoms in the primitive cell, 13.06 Å³ per atom, 9.60 g/cm³", "Neighbours: Ba has 12 O at 2.85 Å [BaO₁₂ cuboctahedron]. Ir has 6 O at 2.01 Å [IrO₆ octahedron]. O has 2 Ir at 2.01 Å (180° apart) and 4 Ba at 2.85 Å. The shortest Ba–Ir distance is 3.49 Å.", "Formation energy: −1.716 eV per atom, from bcc Ba (space group Im-3m), fcc Ir (space group Fm-3m) and O₂ molecules.", "Magnetism: undecided, since the lowest states are too close to rank with confidence. The results here are for one of them, which is antiferromagnetic, with no net moment. Spins are opposed in 1/3 of the Ir–Ir pairs at 4.03 Å and in 2/3 at 5.70 Å. The spins form alternating (100) layers, 4.0 Å apart. The pairs that O bridges at over 140° are Ir–O–Ir at 4.03 Å (180°), 1/3 opposed. The moments within atomic spheres, whose radii are about 0.4 of each atom's shortest bond and so grow with it, are Ir ±0.28; O ±0.09 and 0.00 μB.", "This is the lowest state found from six collinear starts. On the structure relaxed from parallel spins, rougher runs with fewer k-points give the states these energies in meV per Ir, by the share of Ir–Ir pairs that are opposed: this order (1/3 at 4.03 Å), −6.7; parallel, −5.7; 2/3 at 4.03 Å (0.2 μB on Ir), −2.2; half at 4.03 Å (0.2 μB on Ir), −2.0; no moments, 0. With each relaxed and with the full k-points, this state lies 4.1 meV per Ir below the state without moments.", "This order strains the crystal by up to 0.4%, which is averaged out in the structure above.", "Band gap (r²SCAN): none, so it is a metal. The density of states at the Fermi level, averaged over about 0.1 eV, is 0.62 per eV per atom."]}, "run_times": {"this_calculation": ["The learned potential PET-MAD, first guess at the structure, which DFT may not use (5 atoms): 11 s on 4 vCPUs (AMD EPYC).", "VASP, r²SCAN single point, 14 runs: from 21 s (5 atoms, 256 k-points, light settings) to 17 min (20 atoms, 64 k-points, spin-polarised, light settings) on 4 vCPUs, summing to 54 min.", "VASP, r²SCAN single point (10 atoms, 432 k-points, spin-polarised): 2.6 min on 16 vCPUs (Intel Xeon).", "The learned potential PET-OMat, finite-difference Hessian to precondition DFT's relaxation, 4 runs: from 7 s (5 atoms) to 12 s (10 atoms) on 4 vCPUs, summing to 37 s.", "VASP, r²SCAN relaxation, 2 runs (5 atoms, 500 k-points, spin-polarised, 2 steps): 8.5 to 8.7 min each on 4 vCPUs.", "VASP, r²SCAN relaxation, 2 runs (10 atoms, spin-polarised, 3 steps): 3.8 min (144 k-points) and 5.2 min (432 k-points) on 16 vCPUs.", "VASP, r²SCAN single point with band energies (10 atoms, 432 k-points, bands at 101 k-points, spin-polarised): 3.6 min on 16 vCPUs (AMD EPYC).", "Together these used 8.9 vCPU-hours."]}}